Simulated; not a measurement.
{"formula": "La2CoIn", "space_group": "P4/mmm", "property": "relaxed structure and formation energy", "method": {"name": "r²SCAN", "program": "dft", "known_error": "On magnetic metals in our tests, it missed measured formation enthalpies by 0.08 eV per atom and volumes by 2% on average. Its competing phases and elements may have used any of our builds. Put on one zero, their energies agreed within 0.13 meV per atom in nine of ten, but about one magnetic run in fifty ended in another state."}, "notes": ["A learned potential took the relaxation's first steps, and DFT finished it. No distortion of lower symmetry was looked for, except any that an order of spins or orbitals brings, so the crystal may be unstable against one.", "The hull is built from a list of measured and predicted phases of these elements, in the same method. Most of those were relaxed by a learned potential and then loosely by DFT, which in a few left the potential's cell as it was.", "In our tests the cohesive energies of 22 transition metals missed by 0.4 eV per atom on average, and a compound carries its elements' errors in proportion.", "The states at the Fermi level are averaged over about 0.1 eV.", "The formation energy is relative to double hcp La, ferromagnetic fcc Co (lower in r²SCAN than its usual form) and tetragonal In.", "r²SCAN puts the magnetic metals Cr, Fe and Co too low in energy beside many of their compounds, so one that has been made can seem unstable, most of all where that element is among its competing phases. In our tests, the formation energies of CoSb, Co₂P, Zr₂Co, HfCo₂, FeGe, FeSi and Cr₃Si lay about 0.1 to 0.2 eV per atom above measured ones, but those of Pt's alloys with Cr or Fe (CrPt₃, FePt, FePt₃ and Fe₃Pt) lay about as far below.", "r²SCAN can give a metal moments that are too large, or that the real one lacks, and can choose the wrong order."], "values": {"formation_energy_eV_per_atom": -0.286, "energy_above_hull_meV_per_atom": 93, "cohesive_energy_eV_per_atom": 4.03, "band_gap_eV": 0.0, "states_at_fermi_level_per_eV_per_atom": 0.62, "unenhanced_sommerfeld_coefficient_mJ_per_K2_per_mol_of_atoms": 1.46, "density_g_per_cm3": 6.92, "volume_Å3_per_atom": 27.08, "magnetic_order": "ferromagnetic", "kind_of_order_is_decided_in_this_method": true, "net_moment_μB_per_formula_unit": 0.86, "dimensions_of_bonding": 3, "is_polar": false, "nearest_neighbours_Å": {"La–Co": 3.13, "La–In": 3.44}, "neighbours": {"La": "4 Co at 3.13 Å, 5 La (1 at 3.43 and 4 at 3.70 Å) and 4 In at 3.44 Å", "Co": "8 La at 3.13 Å [cube]", "In": "8 La at 3.44 Å and 4 In at 3.70 Å"}, "shortest_distances_of_other_pairs_Å": {"Co–Co": 3.7, "Co–In": 3.95}, "lowest_mixture_of_other_formulas": [{"formula": "La5In3", "space_group": "I4/mcm", "share_of_atoms": 0.444, "formation_energy_eV_per_atom": -0.547, "structure_is_by_analogy": true}, {"formula": "La8CoIn3", "space_group": "P6_3mc", "share_of_atoms": 0.333, "formation_energy_eV_per_atom": -0.41, "structure_is_by_analogy": true}, {"formula": "Co", "share_of_atoms": 0.222}], "energy_above_that_mixture_meV_per_atom": 93}, "structure": {"cell": {"a": 3.702, "c": 7.904}, "sites": [["La", "2g", 0, 0, 0.2172], ["Co", "1c", 0.5, 0.5, 0], ["In", "1d", 0.5, 0.5, 0.5]], "relaxed_in": "r²SCAN", "before_relaxation": {"source": "a guess, made by putting other elements into a structure that a learned potential had relaxed, and scaling its cell", "space_group": "P4/mmm", "cell": {"a": 3.583, "c": 8.132}, "sites": [["La", "2g", 0, 0, 0.2164], ["Co", "1c", 0.5, 0.5, 0], ["In", "1d", 0.5, 0.5, 0.5]]}}, "notes_on_the_results": {"notes": ["Another structure of this formula, one from Alexandria in space group Cmcm, lies 29 meV per atom above the crystal."]}, "run_times": {"relaxation_and_ground_state": ["The learned potential PET-OMat, first guess at the structure, which DFT may not use (4 atoms): 7 s on 4 vCPUs (AMD EPYC).", "r²SCAN single point, 10 runs: from 8 s (4 atoms, 100 k-points, spin-polarised) to 47 s (8 atoms, 216 k-points, spin-polarised, light settings) on 4 vCPUs (Intel Xeon), summing to 3.8 min.", "r²SCAN single point, 2 runs (spin-polarised): 10 s (16 atoms, 128 k-points, light settings) and 12 s (8 atoms, 972 k-points) on 16 vCPUs (AMD EPYC).", "r²SCAN relaxation (4 atoms, 384 k-points, spin-polarised, 7 steps): 38 s on 4 vCPUs (Intel Xeon).", "r²SCAN relaxation, 3 runs (spin-polarised, 5 steps): from 10 s (8 atoms, 196 k-points) to 36 s (4 atoms, 1,944 k-points) on 16 vCPUs, summing to 62 s.", "r²SCAN single point with band energies (4 atoms, 1,944 k-points, bands at 205 k-points, spin-polarised): 12 s on 16 vCPUs (AMD EPYC).", "Together these used 44 vCPU-minutes."]}}